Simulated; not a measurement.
{"series": "Wet etching by acetic acid, with 3 further water molecules: SiF₃ bound to SiH₃ through a bridge", "what_changes": "the bridge", "about": "These values are gathered from the members' own records, and the series may have further members that aren't given here. A pair of members is compared in the methods that have both. The methods disagree on it if two put it in opposite orders, each by more than any stated margin, and it's otherwise too close to tell if one is within that margin. Signs are counted likewise. A percentage is null where the mean size is within the margin. Agreement between methods doesn't show that they're right.", "quantities": [{"quantity": "the free-energy barrier at 25 °C, in kJ/mol, as the largest rise from the separate reactants, their complex or an intermediate", "methods_and_checks": ["Each cluster is a free molecule, whose name gives the bond that breaks after a dash, or as atoms 1 and 2 of its SMILES, and one step's rate isn't a film's etch rate. The functionals' values are def2-TZVPD single points by PySCF 2.15.1, in SMD water unless another continuum is named, on B3LYP-D4's structures, which a learned potential proposed, and with B3LYP-D4's vibrations. Any CCSD(T) is Psi4 1.11's DLPNO, with MP2's correction to the basis limit and ωB97M-V's solvation. The separate reactants are the cluster alone, and the etchant with its waters, each at 1 mol/L but for water, which is pure. Every method's barrier is along the path whose top is the lowest found by ωB97M-V, though it may start from a minimum beside that path, and every method's highest free energy is on that same path, which needn't be the lowest by the other methods. These calculations missed their check against measurements. ωB97M-V's barriers are 13 kJ/mol (17%) off on average for molecules in water, and order 49 of 53 clearly different pairs rightly, but its differences are about as far off as the measured ones are large. Against films' etch rates it's 27 kJ/mol (30%) off for Si, Ge and their compounds, and 44 (54%) too low for metals' oxides. It orders only 24 of 35 clear pairs of films rightly, and wrongly makes nitride faster than silica in dilute HF, and Ge slower than Si in H₂O₂."], "members": [{"member": "SiF₃–OSiH₃", "note": "Associative. Its record lists a doubt.", "ωB97M-V": 50.1, "PBE0-D3(BJ)": 57.9, "r²SCAN-D4": 47.4, "LC-ωPBE-D3(BJ)": 53.9, "ωB97M-V in C-PCM": 57.0}, {"member": "SiF₃–NHSiH₃", "note": "Associative. Its record lists a doubt.", "ωB97M-V": 45.4, "PBE0-D3(BJ)": 43.2, "r²SCAN-D4": 41.1, "LC-ωPBE-D3(BJ)": 48.6, "ωB97M-V in C-PCM": 49.8}, {"member": "SiF₃–N(SiH₃)₂", "note": "Associative. Its record lists a doubt.", "ωB97M-V": 47.1, "PBE0-D3(BJ)": 44.0, "r²SCAN-D4": 35.5, "LC-ωPBE-D3(BJ)": 40.4, "ωB97M-V in C-PCM": 55.7}], "agreement": {"margin": 4.0, "all methods": {"on_each_member's_sign": {"agree": 3, "disagree": 0}, "on_each_pair's_order": {"agree": 1, "disagree": 1, "too_close_to_tell": 1}}, "PBE0-D3(BJ) against ωB97M-V": {"on_each_member's_sign": {"agree": 3, "disagree": 0}, "on_each_pair's_order": {"agree": 1, "disagree": 0, "too_close_to_tell": 2}, "mean_difference": 0.833, "mean_absolute_difference_as_percent_of_the_mean_size": 9.2, "mean_absolute_difference_in_changes_between_members_as_percent_of_their_mean_size": null}, "r²SCAN-D4 against ωB97M-V": {"on_each_member's_sign": {"agree": 3, "disagree": 0}, "on_each_pair's_order": {"agree": 1, "disagree": 0, "too_close_to_tell": 2}, "mean_difference": -6.2, "mean_absolute_difference_as_percent_of_the_mean_size": 13.0, "mean_absolute_difference_in_changes_between_members_as_percent_of_their_mean_size": null}, "LC-ωPBE-D3(BJ) against ωB97M-V": {"on_each_member's_sign": {"agree": 3, "disagree": 0}, "on_each_pair's_order": {"agree": 1, "disagree": 0, "too_close_to_tell": 2}, "mean_difference": 0.1, "mean_absolute_difference_as_percent_of_the_mean_size": 9.6, "mean_absolute_difference_in_changes_between_members_as_percent_of_their_mean_size": null}, "ωB97M-V in C-PCM against ωB97M-V": {"on_each_member's_sign": {"agree": 3, "disagree": 0}, "on_each_pair's_order": {"agree": 1, "disagree": 0, "too_close_to_tell": 2}, "mean_difference": 6.63, "mean_absolute_difference_as_percent_of_the_mean_size": 14.0, "mean_absolute_difference_in_changes_between_members_as_percent_of_their_mean_size": null}}}, {"quantity": "the path's highest free energy above the separate reactants at 25 °C, in kJ/mol", "methods_and_checks": ["Each cluster is a free molecule, whose name gives the bond that breaks after a dash, or as atoms 1 and 2 of its SMILES, and one step's rate isn't a film's etch rate. The functionals' values are def2-TZVPD single points by PySCF 2.15.1, in SMD water unless another continuum is named, on B3LYP-D4's structures, which a learned potential proposed, and with B3LYP-D4's vibrations. Any CCSD(T) is Psi4 1.11's DLPNO, with MP2's correction to the basis limit and ωB97M-V's solvation. The separate reactants are the cluster alone, and the etchant with its waters, each at 1 mol/L but for water, which is pure. Every method's barrier is along the path whose top is the lowest found by ωB97M-V, though it may start from a minimum beside that path, and every method's highest free energy is on that same path, which needn't be the lowest by the other methods. These calculations missed their check against measurements. ωB97M-V's barriers are 13 kJ/mol (17%) off on average for molecules in water, and order 49 of 53 clearly different pairs rightly, but its differences are about as far off as the measured ones are large. Against films' etch rates it's 27 kJ/mol (30%) off for Si, Ge and their compounds, and 44 (54%) too low for metals' oxides. It orders only 24 of 35 clear pairs of films rightly, and wrongly makes nitride faster than silica in dilute HF, and Ge slower than Si in H₂O₂."], "members": [{"member": "SiF₃–OSiH₃", "ωB97M-V": 50.1, "PBE0-D3(BJ)": 57.9, "r²SCAN-D4": 47.4, "LC-ωPBE-D3(BJ)": 53.9, "ωB97M-V in C-PCM": 57.0}, {"member": "SiF₃–NHSiH₃", "ωB97M-V": 22.1, "PBE0-D3(BJ)": 26.5, "r²SCAN-D4": 17.6, "LC-ωPBE-D3(BJ)": 22.1, "ωB97M-V in C-PCM": 32.8}, {"member": "SiF₃–N(SiH₃)₂", "ωB97M-V": 47.1, "PBE0-D3(BJ)": 44.0, "r²SCAN-D4": 35.5, "LC-ωPBE-D3(BJ)": 40.4, "ωB97M-V in C-PCM": 55.7}], "agreement": {"margin": 4.0, "all methods": {"on_each_member's_sign": {"agree": 3, "disagree": 0}, "on_each_pair's_order": {"agree": 2, "disagree": 0, "too_close_to_tell": 1}}, "PBE0-D3(BJ) against ωB97M-V": {"on_each_member's_sign": {"agree": 3, "disagree": 0}, "on_each_pair's_order": {"agree": 2, "disagree": 0, "too_close_to_tell": 1}, "mean_difference": 3.03, "mean_absolute_difference_as_percent_of_the_mean_size": 12.8, "mean_absolute_difference_in_changes_between_members_as_percent_of_their_mean_size": 38.9}, "r²SCAN-D4 against ωB97M-V": {"on_each_member's_sign": {"agree": 3, "disagree": 0}, "on_each_pair's_order": {"agree": 2, "disagree": 0, "too_close_to_tell": 1}, "mean_difference": -6.27, "mean_absolute_difference_as_percent_of_the_mean_size": 15.8, "mean_absolute_difference_in_changes_between_members_as_percent_of_their_mean_size": 31.8}, "LC-ωPBE-D3(BJ) against ωB97M-V": {"on_each_member's_sign": {"agree": 3, "disagree": 0}, "on_each_pair's_order": {"agree": 2, "disagree": 0, "too_close_to_tell": 1}, "mean_difference": -0.967, "mean_absolute_difference_as_percent_of_the_mean_size": 8.8, "mean_absolute_difference_in_changes_between_members_as_percent_of_their_mean_size": 37.5}, "ωB97M-V in C-PCM against ωB97M-V": {"on_each_member's_sign": {"agree": 3, "disagree": 0}, "on_each_pair's_order": {"agree": 2, "disagree": 0, "too_close_to_tell": 1}, "mean_difference": 8.73, "mean_absolute_difference_as_percent_of_the_mean_size": 22.0, "mean_absolute_difference_in_changes_between_members_as_percent_of_their_mean_size": 13.6}}}, {"quantity": "the free energy of the whole reaction with the neutral reagent, between separate molecules with no explicit water at 25 °C, in kJ/mol", "methods_and_checks": ["Each cluster is a free molecule, whose name gives the bond that breaks after a dash, or as atoms 1 and 2 of its SMILES, and one step's rate isn't a film's etch rate. The functionals' values are def2-TZVPD single points by PySCF 2.15.1, in SMD water unless another continuum is named, on B3LYP-D4's structures, which a learned potential proposed, and with B3LYP-D4's vibrations. Any CCSD(T) is Psi4 1.11's DLPNO, with MP2's correction to the basis limit and ωB97M-V's solvation. The separate reactants are the cluster alone, and the etchant with its waters, each at 1 mol/L but for water, which is pure.", "Against eight measured equilibria, ωB97M-V's net reactions are 28 kJ/mol (109%) too favourable for the four in which HF replaces a borate's OH, and 6 (47%) off on average for the rest."], "members": [{"member": "SiF₃–OSiH₃", "ωB97M-V": 41.3, "PBE0-D3(BJ)": 43.6, "r²SCAN-D4": 40.7, "LC-ωPBE-D3(BJ)": 45.5, "CCSD(T)": 42.2, "ωB97M-V in C-PCM": 42.1}, {"member": "SiF₃–NHSiH₃", "ωB97M-V": 9.4, "PBE0-D3(BJ)": 13.4, "r²SCAN-D4": 6.4, "LC-ωPBE-D3(BJ)": 15.4, "CCSD(T)": 7.6, "ωB97M-V in C-PCM": 3.9}, {"member": "SiF₃–N(SiH₃)₂", "ωB97M-V": 1.6, "PBE0-D3(BJ)": 5.4, "r²SCAN-D4": -1.6, "LC-ωPBE-D3(BJ)": 8.2, "CCSD(T)": -0.8, "ωB97M-V in C-PCM": -2.3}], "agreement": {"margin": 4.0, "all methods": {"on_each_member's_sign": {"agree": 1, "disagree": 0, "too_close_to_tell": 2}, "on_each_pair's_order": {"agree": 3, "disagree": 0}}, "PBE0-D3(BJ) against ωB97M-V": {"on_each_member's_sign": {"agree": 2, "disagree": 0, "too_close_to_tell": 1}, "on_each_pair's_order": {"agree": 3, "disagree": 0}, "mean_difference": 3.37, "mean_absolute_difference_as_percent_of_the_mean_size": 19.3, "mean_absolute_difference_in_changes_between_members_as_percent_of_their_mean_size": 4.3}, "r²SCAN-D4 against ωB97M-V": {"on_each_member's_sign": {"agree": 2, "disagree": 0, "too_close_to_tell": 1}, "on_each_pair's_order": {"agree": 3, "disagree": 0}, "mean_difference": -2.27, "mean_absolute_difference_as_percent_of_the_mean_size": 13.0, "mean_absolute_difference_in_changes_between_members_as_percent_of_their_mean_size": 6.5}, "LC-ωPBE-D3(BJ) against ωB97M-V": {"on_each_member's_sign": {"agree": 2, "disagree": 0, "too_close_to_tell": 1}, "on_each_pair's_order": {"agree": 3, "disagree": 0}, "mean_difference": 5.6, "mean_absolute_difference_as_percent_of_the_mean_size": 32.1, "mean_absolute_difference_in_changes_between_members_as_percent_of_their_mean_size": 6.0}, "CCSD(T) against ωB97M-V": {"on_each_member's_sign": {"agree": 2, "disagree": 0, "too_close_to_tell": 1}, "on_each_pair's_order": {"agree": 3, "disagree": 0}, "mean_difference": -1.1, "mean_absolute_difference_as_percent_of_the_mean_size": 9.8, "mean_absolute_difference_in_changes_between_members_as_percent_of_their_mean_size": 8.3}, "ωB97M-V in C-PCM against ωB97M-V": {"on_each_member's_sign": {"agree": 1, "disagree": 0, "too_close_to_tell": 2}, "on_each_pair's_order": {"agree": 3, "disagree": 0}, "mean_difference": -2.87, "mean_absolute_difference_as_percent_of_the_mean_size": 19.5, "mean_absolute_difference_in_changes_between_members_as_percent_of_their_mean_size": 15.9}}}]}